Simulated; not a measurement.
{"material": "amorphous SiO₂/largely crystalline HfO₂ with an oxide layer of 50% Bi and 50% Sc, at 3.6×10¹⁴ cations/cm²", "family": "thinner and thicker dipole layers between amorphous silica and largely crystalline hafnia", "design": {"dopant": "Sc", "codopant": "Bi", "share": 50, "cations": 4}, "added_cations_1e14_per_cm2": {"Bi": 1.81, "Sc": 1.81}, "method": "Learned potentials made this structure. NEP89 quenched the two films, and PET-MAD relaxed them, and then, with every mass set to 25 u, melted the middle of the stack at 5000 K, held it at 3200 K for 4.5 ps, cooled it to 1400 K in 9 ps and then to 100 K, and relaxed it. r²SCAN at 500 eV (PAW, Γ point, dipole correction) then relaxed it for up to 12 steps, towards 0.12 eV/Å. Atoms tagged 0 stayed where the potentials put them, and those tagged 2 moved as one body. The undoped stacks' and crystalline oxides' values were calculated beforehand in the DFT code, with the same PAW files. A threshold shift is the vacuum step of a blank, which is the same stack with a layer of HfO₂, less this stack's. The blank's layer has as many cations as this one. What HSE06 adds to the blank is taken from a blank with eight. No cell was tested for whether bonds still join the silica to the hafnia.", "check_against_measurements": "At this dose the method failed its check. With La, Al and Y, mean shifts from the blank were 0.165 V off, where predicting no shift gives 0.166, though the three came out in the measured order. From the stack with no layer, which wasn't the check's zero, they were 0.05 V off. The measured values were interpolated or scaled from other doses, and the other elements and quantities are unchecked at this one. No measured shift was compared for Bi. Measured with Sc alone, in other stacks: −0.05 V for a whole film of its oxide, with fixed charge taken out (Adachi et al., ECS Transactions 11(4), 157, 2007).", "limits": "There is no silicon channel, gate metal or fixed charge, and the layer was put at the interface by hand. The potentials have no explicit long-range electrostatics. PET-MAD's energies favour large dipoles more than r²SCAN's do, so it probably exaggerates differences between layers. The slab's free faces can set its gap. The melt's height is fixed by an assumed volume for each oxide, which the added thickness mostly repeats.", "note": "This is one small glass. Its step scatters from glass to glass by 0.6 to 1.2 V, depending on the layer, so only the mean of many is a prediction. A state's shares are as the DFT code divides it among the atoms, and another division would give other shares.", "zero_of_the_shifts": "The blank only adds HfO₂ to HfO₂, which should shift nothing, yet its vacuum step lies 0.21 ± 0.05 V from that of the stack with no layer, for an unknown cause. So the zero of these shifts is unsure by about that much, and those from the blank were mostly more negative than the measured ones.", "threshold_shift_of_all_cells_V": {"mean": -0.332, "standard_error": 0.062, "cells": 126, "mean_from_the_stack_with_no_layer": -0.119}, "r2SCAN": {"vacuum_step_hafnia_less_silica_eV": -1.257, "slab_gap_eV": 4.357, "highest_filled_state_shares": {"Si": 0.01, "O": 0.88, "Hf": 0.04, "Sc": 0.01, "Bi": 0.07}, "lowest_empty_state_shares": {"Si": 0.01, "O": 0.43, "Hf": 0.18, "Sc": 0.03, "Bi": 0.35}, "threshold_shift_V": -0.081, "largest_force_left_eV_per_angstrom": 0.043, "dopants": {"Bi": {"effective_coordination_number": 3.34, "oxygen_bond_angstrom": 2.138, "share_of_its_oxygens_on_Si": 0.29, "share_of_its_oxygens_on_Hf": 0.71}, "Sc": {"effective_coordination_number": 4.74, "oxygen_bond_angstrom": 2.082, "share_of_its_oxygens_on_Si": 0.5, "share_of_its_oxygens_on_Hf": 0.6}}, "Si_O_Si_bridges": 45, "oxygens_on_one_Si": 6, "O_O_bonds": 0}, "structure_from_the_learned_potentials": {"cell_angstrom": [10.5, 10.5, 28.0], "elements": "Si O O O O Si Si O O O Si O Si O O Si Si O Si Si O O O O O O O Si O O Si O O O O O O O Si O Si Si O O Si O Si O O O O Si O O O O Si O O O Si O O Si O O Si O O Si Si Si O O O O Hf O O Hf Hf O O O O O Hf O O O O O Hf O O O Hf O O O O O O Hf O O Hf Hf Hf O O O O O Hf O O Hf Hf Hf O O Hf O O Hf O O O O Hf Hf O O Hf O Hf O Hf Hf O Hf Hf O Sc Bi O Bi O Sc O O O O", "tags": "1111101001001000110101010100110100111100100110101001001000011110010110111121112112111211121211222122111121221212211111122222212121221122221222221111111111", "positions_angstrom": [[7.138, 5.625, 13.501], [6.614, 8.636, 12.307], [1.267, 10.421, 9.756], [9.002, 9.373, 12.669], [6.407, 4.759, 12.347], [1.683, 9.349, 5.958], [9.207, 6.787, 9.66], [3.358, 4.165, 8.554], [4.925, 0.256, 5.716], [8.463, 7.92, 10.532], [9.61, 0.079, 6.142], [5.833, 0.377, 8.182], [4.157, 1.341, 11.238], [0.012, 7.313, 8.834], [5.95, 8.423, 5.386], [5.747, 9.278, 8.452], [8.506, 2.216, 10.096], [2.475, 4.143, 14.19], [7.364, 8.308, 6.23], [6.288, 3.129, 12.275], [2.105, 6.207, 7.801], [0.625, 4.244, 12.359], [8.967, 1.576, 5.964], [9.125, 1.515, 13.424], [4.511, 8.769, 7.507], [5.52, 8.692, 9.902], [7.072, 8.589, 7.814], [4.584, 9.181, 5.913], [8.869, 0.784, 10.797], [1.77, 8.519, 11.364], [1.116, 0.447, 8.263], [4.758, 2.672, 11.932], [8.209, 4.13, 6.654], [3.106, 8.949, 5.235], [8.254, 6.752, 12.936], [2.495, 6.192, 12.513], [7.238, 2.734, 10.996], [4.197, 8.525, 15.512], [8.014, 2.541, 6.886], [8.266, 6.064, 8.555], [8.126, 8.166, 12.106], [0.682, 6.831, 7.43], [0.907, 7.991, 6.351], [0.525, 0.25, 12.264], [5.368, 9.094, 11.447], [1.533, 2.036, 8.248], [9.413, 0.411, 12.317], [8.243, 2.182, 8.458], [1.432, 4.815, 9.951], [2.145, 10.183, 7.27], [6.48, 2.259, 6.479], [1.629, 10.147, 11.29], [10.131, 0.107, 7.7], [10.202, 5.732, 6.774], [6.571, 2.598, 13.801], [7.892, 6.78, 6.061], [8.597, 5.654, 7.005], [3.987, 2.076, 7.288], [8.492, 9.428, 5.823], [9.646, 5.705, 10.766], [1.505, 5.177, 13.382], [3.346, 6.605, 10.092], [9.824, 3.155, 10.306], [5.31, 1.259, 6.92], [0.48, 10.253, 5.264], [3.668, 1.821, 9.785], [3.064, 2.584, 8.486], [2.892, 0.516, 11.82], [4.164, 8.198, 12.061], [2.675, 5.5, 9.121], [2.902, 7.36, 11.481], [0.139, 4.442, 10.83], [0.355, 7.827, 19.088], [7.237, 5.767, 19.034], [1.98, 9.301, 20.951], [8.7, 2.918, 17.223], [5.511, 1.621, 15.366], [3.722, 0.095, 19.088], [8.979, 9.301, 20.95], [1.99, 1.457, 18.582], [3.572, 9.257, 17.219], [3.731, 8.974, 22.764], [1.919, 0.034, 17.129], [1.951, 5.202, 17.18], [0.2, 5.3, 19.115], [1.976, 1.328, 20.75], [0.241, 9.245, 17.659], [0.278, 0.127, 19.139], [3.712, 7.846, 18.675], [5.48, 4.049, 20.95], [6.099, 6.502, 14.337], [8.98, 4.053, 20.953], [5.278, 1.366, 18.58], [5.335, 2.836, 16.976], [3.729, 1.282, 22.704], [0.228, 6.534, 22.714], [3.731, 10.414, 21.233], [7.253, 0.658, 15.532], [7.23, 6.533, 22.709], [1.981, 4.052, 20.948], [0.317, 2.606, 18.661], [8.797, 8.439, 17.967], [6.157, 8.269, 17.552], [3.656, 4.085, 17.488], [0.232, 3.723, 22.763], [7.186, 0.634, 18.896], [5.479, 7.828, 22.34], [0.229, 10.416, 21.234], [7.605, 9.385, 16.552], [7.228, 3.723, 22.765], [8.543, 8.217, 15.359], [0.229, 8.976, 22.763], [8.977, 1.329, 20.753], [3.744, 5.327, 19.121], [5.465, 6.715, 18.52], [4.825, 5.692, 16.838], [5.005, 0.267, 16.91], [9.098, 6.605, 18.676], [9.058, 1.446, 18.48], [8.979, 7.829, 22.34], [8.981, 6.58, 20.756], [3.731, 6.532, 22.712], [5.479, 2.577, 22.339], [5.477, 1.328, 20.753], [0.229, 1.282, 22.706], [1.964, 6.68, 18.605], [7.228, 8.974, 22.764], [9.356, 0.15, 16.972], [5.477, 6.576, 20.756], [9.539, 5.761, 16.874], [8.98, 2.577, 22.339], [1.979, 7.83, 22.344], [2.178, 2.713, 16.794], [1.78, 8.032, 17.015], [0.23, 5.168, 21.241], [5.481, 9.299, 20.948], [3.73, 5.166, 21.238], [7.23, 1.281, 22.71], [0.159, 4.028, 17.188], [7.23, 5.164, 21.238], [1.978, 6.58, 20.759], [1.98, 2.577, 22.336], [7.231, 10.415, 21.236], [3.729, 3.723, 22.764], [9.334, 6.433, 14.978], [4.132, 6.579, 14.93], [5.313, 0.211, 11.41], [1.819, 2.145, 14.636], [10.417, 3.325, 15.345], [8.561, 2.607, 14.968], [8.138, 4.758, 14.446], [0.619, 6.152, 14.279], [3.812, 1.431, 14.517], [3.664, 2.651, 18.927]]}, "structure_after_r2SCAN": {"cell_angstrom": [10.5, 10.5, 28.0], "elements": "Si O O O O Si Si O O O Si O Si O O Si Si O Si Si O O O O O O O Si O O Si O O O O O O O Si O Si Si O O Si O Si O O O O Si O O O O Si O O O Si O O Si O O Si O O Si Si Si O O O O Hf O O Hf Hf O O O O O Hf O O O O O Hf O O O Hf O O O O O O Hf O O Hf Hf Hf O O O O O Hf O O Hf Hf Hf O O Hf O O Hf O O O O Hf Hf O O Hf O Hf O Hf Hf O Hf Hf O Sc Bi O Bi O Sc O O O O", "tags": "1111101001001000110101010100110100111100100110101001001000011110010110111121112112111211121211222122111121221212211111122222212121221122221222221111111111", "positions_angstrom": [[7.146, 5.682, 13.446], [6.64, 8.702, 12.299], [1.275, 10.421, 9.753], [9.034, 9.416, 12.644], [6.444, 4.827, 12.264], [1.683, 9.349, 5.958], [9.204, 6.796, 9.657], [3.358, 4.165, 8.554], [4.925, 0.256, 5.716], [8.466, 7.953, 10.505], [9.61, 0.079, 6.142], [5.833, 0.377, 8.182], [4.17, 1.375, 11.234], [0.012, 7.313, 8.834], [5.95, 8.423, 5.386], [5.747, 9.278, 8.452], [8.52, 2.238, 10.08], [2.527, 4.191, 14.157], [7.364, 8.308, 6.23], [6.301, 3.199, 12.207], [2.105, 6.207, 7.801], [0.652, 4.253, 12.348], [8.967, 1.576, 5.964], [9.159, 1.58, 13.375], [4.511, 8.769, 7.507], [5.522, 8.717, 9.909], [7.072, 8.589, 7.814], [4.584, 9.181, 5.913], [8.888, 0.809, 10.778], [1.803, 8.539, 11.36], [1.116, 0.447, 8.263], [4.77, 2.732, 11.879], [8.209, 4.13, 6.654], [3.106, 8.949, 5.235], [8.275, 6.81, 12.902], [2.526, 6.198, 12.464], [7.238, 2.767, 10.943], [4.276, 8.665, 15.408], [8.014, 2.541, 6.886], [8.266, 6.064, 8.555], [8.146, 8.223, 12.078], [0.682, 6.831, 7.43], [0.907, 7.991, 6.351], [0.553, 0.278, 12.256], [5.38, 9.132, 11.45], [1.533, 2.036, 8.248], [9.444, 0.455, 12.294], [8.243, 2.182, 8.458], [1.428, 4.831, 9.943], [2.145, 10.183, 7.27], [6.48, 2.259, 6.479], [1.651, 10.165, 11.285], [10.131, 0.107, 7.7], [10.202, 5.732, 6.774], [6.604, 2.682, 13.727], [7.892, 6.78, 6.061], [8.597, 5.654, 7.005], [3.987, 2.076, 7.288], [8.492, 9.428, 5.823], [9.651, 5.728, 10.775], [1.538, 5.204, 13.351], [3.364, 6.62, 10.065], [9.833, 3.18, 10.293], [5.31, 1.259, 6.92], [0.48, 10.253, 5.264], [3.669, 1.818, 9.777], [3.064, 2.584, 8.486], [2.912, 0.537, 11.814], [4.193, 8.206, 12.056], [2.675, 5.5, 9.121], [2.931, 7.377, 11.452], [0.142, 4.462, 10.829], [0.422, 7.935, 18.97], [7.303, 5.883, 18.937], [2.056, 9.428, 20.848], [8.751, 3.02, 17.151], [5.561, 1.713, 15.286], [3.803, 0.215, 18.986], [9.054, 9.428, 20.847], [2.063, 1.563, 18.49], [3.659, 9.362, 17.137], [3.806, 9.102, 22.661], [1.999, 0.132, 17.038], [2.007, 5.292, 17.087], [0.26, 5.419, 19.011], [2.051, 1.455, 20.647], [0.313, 9.345, 17.549], [0.352, 0.232, 19.032], [3.778, 7.951, 18.582], [5.555, 4.176, 20.847], [6.092, 6.564, 14.247], [9.056, 4.18, 20.85], [5.352, 1.494, 18.484], [5.399, 2.953, 16.871], [3.804, 1.409, 22.601], [0.304, 6.661, 22.612], [3.806, 10.54, 21.13], [7.322, 0.778, 15.465], [7.305, 6.66, 22.606], [2.056, 4.179, 20.845], [0.389, 2.712, 18.564], [8.855, 8.569, 17.901], [6.2, 8.388, 17.473], [3.72, 4.188, 17.386], [0.308, 3.85, 22.66], [7.258, 0.747, 18.799], [5.554, 7.955, 22.237], [0.304, 10.542, 21.131], [7.669, 9.502, 16.484], [7.304, 3.85, 22.662], [8.595, 8.321, 15.296], [0.304, 9.103, 22.66], [9.052, 1.456, 20.65], [3.816, 5.438, 19.013], [5.528, 6.817, 18.423], [4.876, 5.808, 16.732], [5.083, 0.378, 16.828], [9.156, 6.725, 18.575], [9.134, 1.543, 18.388], [9.054, 7.956, 22.238], [9.056, 6.707, 20.653], [3.806, 6.659, 22.609], [5.554, 2.704, 22.236], [5.552, 1.455, 20.65], [0.304, 1.409, 22.603], [2.033, 6.784, 18.498], [7.303, 9.101, 22.661], [9.431, 0.26, 16.872], [5.552, 6.703, 20.653], [9.576, 5.857, 16.785], [9.055, 2.704, 22.236], [2.054, 7.957, 22.241], [2.252, 2.793, 16.71], [1.866, 8.122, 16.908], [0.305, 5.294, 21.138], [5.556, 9.426, 20.845], [3.806, 5.293, 21.136], [7.306, 1.408, 22.608], [0.207, 4.134, 17.105], [7.305, 5.292, 21.135], [2.054, 6.707, 20.656], [2.055, 2.704, 22.233], [7.306, 10.542, 21.134], [3.805, 3.85, 22.661], [9.355, 6.524, 14.897], [4.135, 6.715, 14.855], [5.33, 0.25, 11.416], [1.862, 2.195, 14.589], [10.469, 3.402, 15.27], [8.603, 2.7, 14.912], [8.146, 4.834, 14.408], [0.652, 6.2, 14.222], [3.87, 1.515, 14.432], [3.735, 2.772, 18.837]]}, "run_times": ["melt and quench of 2 cells with the learned potential PET-MAD, 64 runs (154 atoms): 2,175 to 4,203 s each on 4 vCPUs (AMD EPYC, Intel Xeon).", "r²SCAN relaxation, 128 runs (154 atoms): 75 to 1,168 s each on 16 vCPUs (AMD EPYC, Intel Xeon).", "HSE06 single point, 4 runs (154 atoms): 345 to 671 s each on 16 vCPUs (AMD EPYC, Intel Xeon)."]}